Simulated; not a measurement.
{"formula": "SrAg2Sb2", "space_group": "P4/nmm", "property": "plasma frequency and Fermi velocity", "method": {"name": "r²SCAN+rVV10", "program": "The DFT code and BoltzTraP2 26.3.1", "known_error": "In our tests on 28 metals, its plasma frequencies missed the measured ones by 13% in the median and were mostly too high, most of all in the magnets Fe and FeSn, at 1.7 and 2.6 times the measured."}, "notes": ["BoltzTraP2 interpolated the bands from 1607 irreducible k-points. The sums over the Fermi surface are at 300 K, without spin–orbit coupling. The plasma frequency is Drude's, unscreened. All electrons are taken to have one mean free path λ, which isn't calculated. Correlations that make electrons heavier are left out."], "structure": {"origin_choice": 2, "cell": {"a": 4.647, "c": 11.916}, "sites": [["Sr", "2c", 0.25, 0.25, 0.2371], ["Ag", "2a", 0.75, 0.25, 0], ["Ag", "2c", 0.25, 0.25, 0.6399], ["Sb", "2b", 0.75, 0.25, 0.5], ["Sb", "2c", 0.25, 0.25, 0.8638]], "relaxed_in": "r²SCAN+rVV10", "starting_structure": "a calculated one from the Open Quantum Materials Database"}, "values": {"plasma_frequency_eV": 4.39, "rms_fermi_velocity_1e5_m_per_s": 8.8, "resistivity_times_mean_free_path_1e-16_ohm_m2": 23.6, "lowest_plasma_frequency_eV": 1.51, "highest_plasma_frequency_eV": 5.27, "resistivity_times_mean_free_path_along_best_axis_1e-16_ohm_m2": 16.6, "resistivity_times_mean_free_path_along_worst_axis_1e-16_ohm_m2": 148}, "ground_state": {"method": "r²SCAN+rVV10", "program": "dft", "energy_above_hull_meV_per_atom": 31, "magnetic_order": "none"}, "notes_on_the_results": {"notes": ["The plasma frequency is 5.27 eV in the ab plane and 1.51 along c, with a root mean square of 4.39. On their own k-mesh, these sums have 0.24 states per eV and atom at the Fermi level.", "The resistivity times λ is 16.6 × 10⁻¹⁶ Ω m² in the ab plane and 148 along c, with a harmonic mean of 23.6.", "The remaining notes are on the crystal's structure and ground state.", "The crystal's relaxation began in space group P2_1/m with 10 atoms in the primitive cell, and ended within 0.03 Å of the higher symmetry of space group P4/nmm."]}, "run_times": {"this_property": ["r²SCAN+rVV10 single point with band energies, 8 runs (10 atoms, 196 k-points): from 14 s (bands at 86 k-points) to 31 s (bands at 320 k-points) on 16 vCPUs, summing to 3.4 min.", "BoltzTraP2, band interpolation and Boltzmann transport, 4 runs (10 atoms, 6 bands): from 6 s (86 irreducible k-points) to 16 s (1,607 irreducible k-points) on 4 vCPUs (Intel Xeon), summing to 42 s.", "Together these used 57 vCPU-minutes."]}}